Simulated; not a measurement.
{"formula": "CoNi12Sb3", "space_group": "P4/mmm", "property": "relaxed structure and formation energy", "method": {"name": "r²SCAN", "program": "dft", "known_error": "On magnetic metals in our tests, it missed measured formation enthalpies by 0.08 eV per atom and volumes by 2% on average. Its competing phases and elements may have used any of our builds. Put on one zero, their energies agreed within 0.13 meV per atom in nine of ten, but about one magnetic run in fifty ended in another state."}, "notes": ["A learned potential took the relaxation's first steps, and DFT finished it. No distortion of lower symmetry was looked for, except any that an order of spins or orbitals brings, so the crystal may be unstable against one.", "The values with spin–orbit coupling rest on a further run, with no atom moved and the spins started along c. All the others leave it out.", "The hull is built from a list of measured and predicted phases of these elements, in the same method. Most of those were relaxed by a learned potential and then loosely by DFT, which in a few left the potential's cell as it was.", "In our tests the cohesive energies of 22 transition metals missed by 0.4 eV per atom on average, and a compound carries its elements' errors in proportion.", "The states at the Fermi level are averaged over about 0.1 eV.", "A label such as Ni1 counts that element's sites, in the structure's order.", "Our list of phases has no other structure of this formula, so none was compared.", "r²SCAN puts the magnetic metals Cr, Fe and Co too low in energy beside many of their compounds, so one that has been made can seem unstable, most of all where that element is among its competing phases. In our tests, the formation energies of CoSb, Co₂P, Zr₂Co, HfCo₂, FeGe, FeSi and Cr₃Si lay about 0.1 to 0.2 eV per atom above measured ones, but those of Pt's alloys with Cr or Fe (CrPt₃, FePt, FePt₃ and Fe₃Pt) lay about as far below.", "r²SCAN can give a metal moments that are too large, or that the real one lacks, and can choose the wrong order."], "caution": "Some of these results are doubtful; see the notes after them.", "structure": {"cell": {"a": 3.668, "c": 14.397}, "sites": [["Co", "1a", 0, 0, 0], ["Ni", "1c", 0.5, 0.5, 0], ["Ni", "1d", 0.5, 0.5, 0.5], ["Ni", "2h", 0.5, 0.5, 0.2463], ["Ni", "4i", 0, 0.5, 0.1136], ["Ni", "4i", 0, 0.5, 0.3717], ["Sb", "1b", 0, 0, 0.5], ["Sb", "2g", 0, 0, 0.2399]], "relaxed_in": "r²SCAN", "before_relaxation": {"source": "a calculated one from the Alexandria database", "space_group": "P4/mmm", "cell": {"a": 3.698, "c": 14.6}, "sites": [["Co", "1a", 0, 0, 0], ["Ni", "1c", 0.5, 0.5, 0], ["Ni", "1d", 0.5, 0.5, 0.5], ["Ni", "2h", 0.5, 0.5, 0.2457], ["Ni", "4i", 0, 0.5, 0.1129], ["Ni", "4i", 0, 0.5, 0.3717], ["Sb", "1b", 0, 0, 0.5], ["Sb", "2g", 0, 0, 0.2401]]}}, "values": {"formation_energy_eV_per_atom": -0.051, "energy_above_hull_meV_per_atom": 48, "cohesive_energy_eV_per_atom": 4.31, "band_gap_eV": 0.0, "states_at_fermi_level_per_eV_per_atom": 0.85, "unenhanced_sommerfeld_coefficient_mJ_per_K2_per_mol_of_atoms": 2.0, "density_g_per_cm3": 9.68, "volume_Å3_per_atom": 12.1, "magnetic_order": "ferromagnetic", "kind_of_order_is_decided_in_this_method": false, "net_moment_μB_per_formula_unit": 3.87, "formation_energy_with_spin_orbit_eV_per_atom": -0.049, "band_gap_with_spin_orbit_eV": 0.0, "states_at_fermi_level_with_spin_orbit_per_eV_per_atom": 0.85, "dimensions_of_bonding": 3, "is_polar": false, "nearest_neighbours_Å": {"Co–Ni": 2.46, "Ni–Ni": 2.46, "Ni–Sb": 2.58}, "neighbours": {"Co": "12 Ni (8 at 2.46 and 4 at 2.59 Å) [cuboctahedron]", "Ni1": "8 Ni at 2.46 Å and 4 Co at 2.59 Å [cuboctahedron]", "Ni2 and Ni3": "4 Sb at 2.59 to 2.60 Å and 8 Ni at 2.57 to 2.65 Å [cuboctahedron]", "Ni4": "2 Co at 2.46 Å, 8 Ni (2 at 2.46, 4 at 2.59 and 2 at 2.65 Å) and 2 Sb at 2.58 Å [cuboctahedron]", "Ni5": "8 Ni (2 at 2.57, 4 at 2.59 and 2 at 2.60 Å) and 4 Sb (2 at 2.60 and 2 at 2.64 Å) [cuboctahedron]", "Sb1 and Sb2": "12 Ni at 2.58 to 2.64 Å [cuboctahedron]"}, "shortest_distances_of_other_pairs_Å": {"Co–Sb": 3.45, "Co–Co": 3.67, "Sb–Sb": 3.67}, "lowest_mixture_of_other_formulas": [{"formula": "CoNi8", "space_group": "I4/mmm", "share_of_atoms": 0.562, "formation_energy_eV_per_atom": -0.007, "structure_is_from": "Alexandria"}, {"formula": "NiSb", "space_group": "P6_3/mmc", "share_of_atoms": 0.375, "formation_energy_eV_per_atom": -0.255, "structure_is_from": "the Materials Project"}, {"formula": "Ni", "share_of_atoms": 0.062}], "energy_above_that_mixture_meV_per_atom": 48}, "notes_on_the_results": {"notes": ["The formation energy is relative to ferromagnetic fcc Co (lower in r²SCAN than its usual form), ferromagnetic fcc Ni and rhombohedral Sb.", "The relaxed crystal is itself among the listed phases, one from Alexandria.", "The magnetic order is undecided, since the lowest states are too close to rank with confidence."]}, "run_times": {"relaxation_and_ground_state": ["The learned potential PET-OMat, first guess at the structure, which DFT may not use (16 atoms): 13 s on 4 vCPUs (AMD EPYC).", "r²SCAN single point, 5 runs (16 atoms): from 23 s (256 k-points, light settings) to 73 s (256 k-points, spin-polarised, light settings) on 4 vCPUs (Intel Xeon), summing to 4.3 min.", "r²SCAN single point, 14 runs (spin-polarised): from 22 s (16 atoms, 288 k-points, light settings) to 4.8 min (64 atoms, 324 k-points) on 16 vCPUs, summing to 23 min.", "r²SCAN relaxation, 2 runs (spin-polarised): 16 s (16 atoms, 196 k-points, 5 steps) and 29 s (32 atoms, 98 k-points, 2 steps) on 16 vCPUs (AMD EPYC).", "r²SCAN single point with band energies (16 atoms, 1,296 k-points, bands at 130 k-points, spin-polarised): 54 s on 16 vCPUs (AMD EPYC).", "r²SCAN single point with density of states (16 atoms, 98 k-points, 784-point k-mesh for the density of states, spin-polarised): 16 s on 16 vCPUs (AMD EPYC).", "r²SCAN+SOC single point with density of states (16 atoms, 98 k-points, 784-point k-mesh for the density of states): 56 s on 16 vCPUs (AMD EPYC).", "Together these used 7.3 vCPU-hours."]}}